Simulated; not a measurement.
{"film": "amorphous In–Ga oxide (In:Ga = 1:1)", "defect": "one added H", "series": "Added H atoms in amorphous In–Ga oxide (In:Ga = 1:1), from site to site", "method": "Plane-wave PAW DFT in our DFT code, at the one k-point (¼, ¼, ¼) and at the film's own fixed lattice. r²SCAN found the structures, with the middle of a smooth cutoff at 330 eV in the searches and then at 540 eV. HSE06, DD-PBE0 and HISS are single points at those structures, at 510 eV. DD-PBE0 has 1/ε∞ = 0.275 of exact exchange, by the film's calculated ε∞, and HISS is a double range-separated hybrid. An even number of electrons was relaxed without spin, and then tested for a lower magnetic state in r²SCAN, but in the hybrids only at saddles with a narrow gap. \"HSE06, relaxed\" is no single point, but has each structure converged again in HSE06. At each charge DFT relaxed starting structures about the site, and for a full shell that stayed there a learned potential proposed more. The lowest form at the site was taken, which needn't be the lowest in the cell. Where hops were searched, it then settled, step by step, into any lower minimum that it reaches with its electrons kept, either over less than 0.2 eV or, if that minimum is no hop away, by a way no higher than its lowest hop. Values are for the settled form unless they say otherwise. H was searched throughout one sphere, of radius 3.5 Å about an O, so its forms lie at different places. At +1 it's a hydroxyl. At −1 it was searched as H⁻ on metal, and separately as a hydroxyl beside two electrons that metals trap within 4.2 Å of the H, and a level takes the lower of those in each method unless it says otherwise. That second search mostly began by drawing two metals together as the O between them made way. It had no learned potential, hops or settling, so how fast its form arises is unknown, and charge 0 wasn't started from it. A formation energy has the Fermi level at the conduction edge, counts O from ½O₂ and H from ½H₂ at rest, and has Kumagai and Oba's correction for a charge's images. A level (q/q′) is the Fermi level at which those charges tie. Levels are counted from the same method's conduction edge in the perfect cell, with its atoms at rest, so a negative one is in the gap and a positive one in the band. That edge is at Γ, from a 2×2×2 mesh. Electrons that spread over more than a quarter of the atoms are the band's, and give no value. Atoms' shares and charges, lengths and harmonic wavenumbers are r²SCAN's. A free energy adds the ideal gas and three modes for each atom that comes or goes, and no other change in the film's vibrations or edges. To see whether the glass itself had relaxed, each full shell's form was undone, with any missing O put back in the best of up to 25 holes. A form one hop away wasn't, and may include such a gain. It's the end of one of the lowest few hops, and others may end lower. In, Ga and Zn count as bonded to O within 2.65, 2.35 and 2.5 Å, and to H within 2.45, 2.2 and 2.25. A bond to O is broken or made if it passes that by 0.15 Å on both sides. Coordinates are in Å from the O, the vacant site, the H or the middle of two H.", "film's_making": "The film is modelled by 8 cubic, periodic and stoichiometric cells of 180 atoms, with no surface and no hydrogen of their own. A learned potential cooled each from a melt, at 10 K/ps from 1,900 to 700 K, at no pressure. r²SCAN relaxed the cells to zero pressure, though a cube keeps a shear stress of about 1 GPa, and aged them: it put a vacancy (neutral, and +2) or a proton at each O, or a hydride beside each metal atom, relaxed, undid that and relaxed again, and kept any form that was over 0.04 eV lower with no O–O or metal–metal bond. A wider search can still find lower ones. A sputtered or ALD film isn't made so, and its structure may differ.", "known_errors": "At 34 sites r²SCAN's search was repeated with twice the effort and another seed. Of their 60 forms, 49 kept their energy within 0.05 eV. Seven came out lower, by up to 0.4 eV (about 30% of r²SCAN's gap), and four higher, by up to 0.75. Forms in five compositions were relaxed again in cells eight times as large, in r²SCAN at the lower cutoff and with no new search. Some bare vacancies then gave their electrons to the band, and fell by 0.4 to 1.5 eV (30% of r²SCAN's gap or more), so the small cell can hold forms that a film wouldn't. They were all three neutral ones whose filled level lay within 0.3 eV of the conduction edge, three of 13 from there to 0.7, and seven of nine at +1 within 0.6, but none of 13 deeper forms. With electrons kept at the defect, 39 levels moved by 0.05 eV (root mean square; 4% of that gap), and 81 formation energies by 0.06, but 20 others, in which more than five atoms move over 0.5 Å, by 0.18 (15%). At the same structures, 16 r²SCAN levels differed in VASP by 0.04 eV, and 40 formation energies by 0.07 (root mean squares; 3 and 5% of the gap). From each method's conduction edge, 29 levels lay on average 0.57 eV higher in r²SCAN than in the RPA with G₀W₀'s edge, and 0.40 higher in HSE06 (19 and 14% of G₀W₀'s gap). DD-PBE0's and HISS's differed from the RPA's by 2 and 5% of it (root mean squares), though their gaps are 17% wider. Those tests were made before the hydroxyl was searched at −1. With about twice the starts its energy stayed within 0.05 eV at 17 of 24 sites, fell at six, by up to 0.3 eV (about 25% of r²SCAN's gap), and rose at one, by 0.4. A site then also starts from the whole cell's other minima, which lowered about one in eight, by a median of 0.3 eV and up to 1.2. Others may be missed by as much. In cells eight times as large, 20 forms with two electrons trapped beside one H were relaxed again too. Five of the nine whose filled level lay over r²SCAN's conduction edge or within 0.3 eV of it gave them to the band, but none of 11 deeper ones. With their electrons kept, their levels moved by 0.05 eV (root mean square; 3% of r²SCAN's gap). With the hydroxyl, 13 r²SCAN levels differed in VASP by 0.02 eV (2% of the gap), and 11 lay on average 0.57 eV over the RPA's, HSE06's 0.36 over, DD-PBE0's 0.04 under and HISS's 0.06 over (19, 12, 1 and 2% of G₀W₀'s gap). The correction for images puts its whole charge at the H, which by a model of two point charges lowers its level by about 0.02 eV.", "lab_check": "We found no measured thermodynamic level or formation energy of this defect in an amorphous film, so those and their trends with composition are unchecked. r²SCAN and HSE06 make H a shallow donor in crystalline ZnO, In₂O₃ and β-Ga₂O₃, as H or muonium is observed to be, while DD-PBE0 and HISS put its (+1/−1) level 0.3 eV under β-Ga₂O₃'s conduction edge. In dense amorphous InGaZnO₄ each method makes the lowest H⁺ stabler than the lowest H⁻ up to the conduction edge, in all eight cells, and in HSE06 no neutral atom was stable at any of 58 sites, as measured carriers and muons imply. A hydroxyl beside two trapped electrons, which was searched after that check, is stabler than the cell's lowest H⁺ at the edge in one of them in DD-PBE0 and HISS, and in none in r²SCAN or HSE06. With no bar set, H⁻'s filled level there (at the 50 or so sites where it stood out from the valence band) was on average 27% shallower in HSE06 than a measured state that grows with H but may be OH's, and 3 to 6% deeper in HISS and DD-PBE0. Five of hydrogen's harmonic wavenumbers in crystalline ZnO and In₂O₃ were 5.3% from measured ones in r²SCAN (root mean square, with the stretches' anharmonicity taken out), which just misses our bar of 5%. HSE06's gap of amorphous InGaZnO₄ is 21% under measured ones, and DD-PBE0's and HISS's are 8 to 9% over.", "cell": {"atoms": "In36 Ga36 O108", "side_Å": 13.16, "film's_density_g/cm³": 6.02}, "site": "cell 8, site 73, an O that was chosen at random, apart from its cell's others", "cell's_gap_eV": {"r²SCAN": 1.48, "HSE06": 2.55, "DD-PBE0": 3.5, "HISS": 3.57, "HSE06, relaxed": 2.63}, "calculated_static_permittivity_in_the_correction": 12.9, "charges": [{"charge": "+1", "starting_structures": "54, of which 9 went to another place or bonding", "hydrogen_is": "a hydroxyl", "hydrogen": [{"nearest_O_Å": 0.976, "next_O_Å": 1.96, "between_those_O_Å": 2.69, "nearest_O's_metals": "In at 2.18 Å (5 O), In at 2.18 Å (6 O), In at 2.39 Å (6 O)", "Bader_charge_e": 0.6}], "from_the_chosen_site_Å": 2.47, "film's_change": {"furthest_move": "O by 1.32 Å", "move_over_0.5_Å": "1 O", "bonds_broken": "1 Ga–O", "bonds_made": "1 In–O"}, "atoms_within_3.5_Å_xyz": "H 0.00 0.00 0.00; O -0.62 0.73 0.19; O 1.94 0.03 -0.26; O -0.43 -2.30 -0.69; In 1.22 2.07 -0.54; In -1.74 1.04 -1.65; O 0.22 1.11 -2.36; In -2.18 0.00 1.53; Ga 2.26 -0.77 1.41; Ga -0.04 -2.61 1.08; O -1.03 -1.56 2.23; O 1.35 0.16 2.61; Ga 2.81 -0.56 -1.79; O 1.11 2.80 1.53; O 1.82 -2.55 1.33; O -3.28 1.06 -0.13", "H's_wavenumbers_cm⁻¹": [3542, 1006, 749], "formation_energy_eV": {"r²SCAN": -0.68, "HSE06": -0.45, "DD-PBE0": -0.06, "HISS": -0.11, "HSE06, relaxed": -0.4}, "of_which_the_images'_correction_in_r²SCAN_eV": 0.09, "a_lower_form_one_hop_away": {"hop": "the proton moves to another O", "barrier_in_r²SCAN_eV": 0.78, "formation_energy_eV": {"r²SCAN": -0.92, "HSE06": -0.75, "DD-PBE0": -0.36, "HISS": -0.36, "HSE06, relaxed": -0.71}}, "to_add_for_a_free_energy_eV": {"for its H, against 0.05 bar of H₂": {"100 °C": 0.45}}}, {"charge": "0", "searched_without": "any start from the hydroxyl beside trapped electrons, which with one electron may be a form too, and the lowest", "starting_structures": "2, of which 1 trapped their charge elsewhere in the film and 1 gave electrons to the conduction band", "no_form": "r²SCAN found none here, and the hybrids weren't tried."}, {"charge": "−1", "searched_as": "H⁻ on metal", "starting_structures": "45, of which 8 went to another place or bonding and 5 gave electrons to the conduction band", "hydrogen_is": "H on metal", "hydrogen": [{"nearest_O_Å": 2.36, "its_metals": "Ga at 1.71 Å (4 O), Ga at 2.00 Å (4 O)", "Bader_charge_e": -0.51}], "from_the_chosen_site_Å": 2.84, "film's_change": {"furthest_move": "Ga by 0.29 Å"}, "atoms_within_3.5_Å_xyz": "H 0.00 0.00 0.00; Ga 1.64 -0.15 0.47; Ga 0.13 1.08 -1.68; O 1.83 1.18 -0.90; O -0.69 -0.45 -2.45; O 1.29 0.50 2.21; O -1.63 1.69 -1.18; O 1.77 -1.98 0.34; O -1.28 -1.97 1.67; In -0.06 -3.05 0.33; In -2.61 1.46 0.69; O -1.51 1.34 2.43; In 0.31 2.40 2.20; Ga -2.49 0.04 -2.14; O -3.26 -0.29 -0.33", "H's_wavenumbers_cm⁻¹": [1450, 984, 690], "highest_filled_Kohn–Sham_level_with_over_8%_on_H,_where_near_or_over_the_valence_edge_eV": {"r²SCAN": -1.4, "HSE06": -2.25, "DD-PBE0": -3.15, "HISS": -3.06, "HSE06, relaxed": -2.25}, "formation_energy_eV": {"r²SCAN": 1.17, "HSE06": 1.09, "DD-PBE0": 0.7, "HISS": 0.79, "HSE06, relaxed": 1.06}, "of_which_the_images'_correction_in_r²SCAN_eV": 0.1, "to_add_for_a_free_energy_eV": {"for its H, against 0.05 bar of H₂": {"100 °C": 0.31, "250 °C": 0.43}}}, {"charge": "−1", "searched_as": "a hydroxyl beside two trapped electrons", "starting_structures": "98, of which 40 gave electrons to the conduction band, 15 went to another place or bonding and 4 trapped their charge elsewhere in the film", "hydrogen_is": "a hydroxyl", "hydrogen": [{"nearest_O_Å": 0.971, "next_O_Å": 1.9, "between_those_O_Å": 2.59, "nearest_O's_metals": "Ga at 1.99 Å (5 O), In at 2.29 Å (6 O)", "Bader_charge_e": 0.58}], "trapped_electrons": {"of_the_highest_filled_level": "In with 4 O has 21% (and gains 0.68 e), In with 4 O has 15% (and gains 0.45 e)", "closest_of_those_metals": "In–In at 2.96 Å, against 3.39 in the perfect film"}, "from_the_chosen_site_Å": 1.83, "film's_change": {"furthest_move": "O by 3.55 Å", "move_over_0.5_Å": "1 O", "bonds_broken": "3 In–O", "bonds_made": "1 In–O and 1 Ga–O"}, "atoms_within_3.5_Å_xyz": "H 0.00 0.00 0.00; O 0.52 -0.10 -0.82; O -0.72 -1.41 1.04; Ga 2.39 0.26 -0.23; In 0.58 -2.36 -0.44; O 1.80 0.91 1.43; In -1.68 1.98 0.12; O -2.60 0.29 -0.98; O 2.60 -1.56 -0.31; Ga 0.76 1.57 -2.51; O -0.96 2.20 -1.93; In -2.70 -1.77 0.33; Ga -0.27 -1.70 2.77; O 2.38 1.61 -1.58; In 0.86 2.86 1.35; O -0.11 0.13 -3.34; Ga -1.86 0.59 -2.82; O -1.64 -2.74 -1.28", "H's_wavenumbers_cm⁻¹": [3600, 860, 804], "trapped_electrons'_Kohn–Sham_level_eV": {"r²SCAN": -0.76, "HSE06": -1.34, "DD-PBE0": -2.18, "HISS": -1.88, "HSE06, relaxed": -1.39}, "formation_energy_eV": {"r²SCAN": 1.1, "HSE06": 0.95, "DD-PBE0": 0.57, "HISS": 0.78, "HSE06, relaxed": 0.9}, "of_which_the_images'_correction_in_r²SCAN_eV": 0.09, "to_add_for_a_free_energy_eV": {"for its H, against 0.05 bar of H₂": {"100 °C": 0.44}}, "relaxed_at_+1,_in_r²SCAN_at_the_lower_cutoff": {"over_the_form_given_at_+1_eV": 2.51, "film's_furthest_atom_from_its_first_place_Å": 3.51}}], "level_(+1/−1)_from_the_conduction_edge_eV": {"r²SCAN": 0.89, "HSE06": 0.7, "DD-PBE0": 0.32, "HISS": 0.44, "HSE06, relaxed": 0.65}, "that_level_with_each_form_at_−1_eV": {"searched as H⁻ on metal": {"r²SCAN": 0.93, "HSE06": 0.77, "DD-PBE0": 0.38, "HISS": 0.45, "HSE06, relaxed": 0.73}, "searched as a hydroxyl beside two trapped electrons": {"r²SCAN": 0.89, "HSE06": 0.7, "DD-PBE0": 0.32, "HISS": 0.44, "HSE06, relaxed": 0.65}}, "that_level_with_the_lower_forms_one_hop_away_eV": {"r²SCAN": 1.01, "HSE06": 0.85, "DD-PBE0": 0.47, "HISS": 0.57, "HSE06, relaxed": 0.81}, "stable_charge_at_the_conduction_edge,_before_any_hop": {"r²SCAN": "+1", "HSE06": "+1", "DD-PBE0": "+1", "HISS": "+1", "HSE06, relaxed": "+1"}, "those_methods_agree_on_it": true, "notes": ["At charge +1, the film doesn't go back once the defect is undone, but in r²SCAN stays 0.06 eV over where it began.", "In the second form at −1, the film doesn't go back once the defect is undone, but in r²SCAN stays 1.53 eV over where it began."], "note_on_the_runs": "A run of rough relaxations has up to four, with the time of all and the steps of the longest.", "run_times": ["rough r²SCAN relaxations of a search, in our DFT code, 32 runs (180 to 181 atoms): 45 to 788 s each on 8 vCPUs (AMD EPYC, Intel Xeon).", "relaxations with a learned potential, and not DFT, 2 runs (181 atoms): 7 to 8 s each on one shared H100.", "r²SCAN relaxation and single point, in our DFT code, 5 runs (180 to 181 atoms): 177 to 322 s each on 8 vCPUs (AMD EPYC).", "single points in HSE06, DD-PBE0, HISS, with the search for lower states, in our DFT code, 3 runs (180 to 181 atoms): 41 to 50 s each on one H200.", "HSE06 relaxation and single point, in our DFT code, 3 runs (180 to 181 atoms): 21 to 25 s each on one H200.", "r²SCAN force constants by finite differences, in our DFT code, 3 runs (181 atoms): 230 to 794 s each on 8 vCPUs (AMD EPYC, Intel Xeon).", "the molecule H₂ in each method, in our DFT code (2 atoms): 149 s on 8 vCPUs (AMD EPYC).", "rough r²SCAN relaxations of a search, in our DFT code, 27 runs (180 to 181 atoms): 216 to 3,215 s each on 4 vCPUs (AMD EPYC, Intel Xeon).", "single points in HSE06, DD-PBE0, HISS, with the search for lower states, in our DFT code (181 atoms): 86 s on one H100.", "HSE06 relaxation and single point, in our DFT code (181 atoms): 28 s on one H100.", "r²SCAN relaxation and single point, in our DFT code (180 atoms): 12 s on one H200.", "single points in r²SCAN, HSE06, DD-PBE0, HISS, with the search for lower states, in our DFT code (180 atoms): 130 s on one H200.", "single points in HSE06, with the search for lower states, in our DFT code (180 atoms): 44 s on one H200."]}